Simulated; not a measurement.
{"material": "ZrNi on β-Ga₂O₃(001)", "family": "contacts to zinc oxide and gallium oxide", "design": {"semiconductor": "beta-Ga2O3", "face": "(001)", "contact": "ZrNi"}, "name": "ZrNi on β-Ga₂O₃(001)", "semiconductor": "beta-Ga2O3", "semiconductor_face": "(001)", "contact": "ZrNi", "contact_structure": "relaxed from COD 2310219", "contact_space_group": "Cmcm", "spin": "none, so any magnetic order is left out", "terminating_element": null, "segregated_element": null, "method": "Periodic cells of alternating semiconductor and contact, each with two interfaces and its own orientation of the contact, which takes the strain. The learned potential PET-MAD chose each cell's endings and arrangement. The DFT code then relaxed all but the semiconductor's middle in r²SCAN (PAW, 480 eV). A barrier joins r²SCAN's Fermi level to the bulk's HSE06 band edges through the electrostatic potential in that middle. It and the interface energy are means of the cell's two interfaces. The interface energy is against the bulk semiconductor and the strained contact, whose strain energy is the learned potential's, at the chemical potentials given, which are in the middle of any range that is left free, and against the pure element for any added atoms. That with no reservoir has each cell at the potentials that favour it least, of those that the two crystals allow. A relaxation has settled once its forces are under 0.12 eV/Å and the next step promises under 0.03 eV, or once they are under 0.35 eV/Å and two steps have gained under 0.03 eV.", "check_against_measurements": {"summary": "This method failed its comparison with measurements on such contacts. Against published electron barriers of 28 contacts on ZnO and β-Ga₂O₃, it was 0.57 eV off (root mean square), and 0.28 eV too low on average. The difference between two contacts was 0.75 eV off, which is worse than the 0.25 eV of predicting none, as it makes barriers vary with the metal far more than measured ones do. Compounds and interface energies are unchecked. That comparison came before the search was made to favour stoichiometric faces, and a rerun of most of its cases was still worse than predicting none. The calculated gaps of ZnO and β-Ga₂O₃ are only 2.50 and 4.19 eV, against a measured 3.35 (as quoted in Allen's thesis, University of Canterbury, 2008) and 4.88 (as quoted by Mock et al., Physical Review B 96, 245205, 2017), so hole barriers are probably too low. So these values are this method's, and aren't known to be a real contact's.", "properties": {}}, "notes": ["every interface is clean and at 0 K; the search lets the outer 3 to 4 Å of each crystal mix, which for a reactive metal can take up most or all of the contact, as that may be only 11 Å thick", "the search is short and can miss the lowest arrangement, and the barriers have no image lowering or band bending", "the k-mesh is shifted to leave out the zone's centre, so states at a band's very edge aren't sampled; a negative barrier means that the Fermi level lies in the band, and its size is rough", "in choosing the cells, any more or less O than a stoichiometric face has was priced at whichever end of the semiconductor's range of chemical potentials favours it least"], "caution": "Some of these results are doubtful; see the notes after them.", "electron_barrier_eV": -0.11, "hole_barrier_eV": 4.3, "hse06_band_gap_eV": 4.19, "interface_energy_J_per_m2": -3.04, "interface_energy_with_no_reservoir_J_per_m2": -0.71, "values_are": "means over the cells", "cells_without_a_result": 0, "barrier_standard_error_eV": 0.19, "barrier_standard_error_is": "from the 0.27 eV by which such a contact's cells usually scatter", "chemical_potentials_against_the_elements_eV": {"Ga": -2.61, "O": -1.74, "Zr": -0.46, "Ni": -0.46}, "cells": [{"contact_face": "(010)", "contact_strains_percent": [-2.0, -4.1], "area_angstrom2": 74.5, "formula": "Ga64Ni24O105Zr36", "electron_barrier_eV": -0.15, "hole_barrier_eV": 4.33, "interface_energy_J_per_m2": -3.13, "k_mesh": [4, 2, 1], "largest_force_eV_per_angstrom": 0.109, "relaxation_settled": true, "thickest_mixed_layer_angstrom": 1.6, "contact_atoms": 60, "contact_atoms_over_3.6_angstrom_from_the_semiconductors": 26, "structure_from_the_learned_potential": {"lattice_angstrom": [[-1.519, 6.128, 0.0], [-12.153, 0.0, 0.0], [5.442, -2.87, 38.139]], "species": ["Ni", "Ni", "Ni", "Ni", "Ni", "Ni", "Zr", "Zr", "Zr", "Zr", "Zr", "Zr", "O", "O", "O", "O", "O", "Zr", "Zr", "O", "Zr", "Zr", "Zr", "Zr", "Zr", "O", "O", "O", "O", "O", "Ga", "Ga", "O", "O", "Ga", "Ga", "Ga", "Ga", "Ga", "Ga", "O", "O", "O", "O", "O", "O", "O", "O", "Ga", "Ga", "Ga", "Ga", "O", "O", "O", "O", "Ga", "Ga", "Ga", "Ga", "O", "O", "O", "O", "O", "O", "O", "O", "Ga", "Ga", "Ga", "Ga", "O", "O", "O", "O", "Ga", "Ga", "Ga", "Ga", "O", "O", "O", "O", "O", "O", "O", "O", "Ga", "Ga", "Ga", "Ga", "O", "O", "O", "O", "Ga", "Ga", "Ga", "Ga", "O", "O", "O", "O", "O", "O", "O", "O", "Ga", "Ga", "Ga", "Ga", "O", "O", "O", "O", "Ga", "Ga", "Ga", "Ga", "O", "O", "O", "O", "O", "O", "O", "O", "Ga", "Ga", "Ga", "Ga", "O", "O", "O", "O", "Ga", "Ga", "Ga", "Ga", "O", "O", "O", "O", "O", "O", "O", "O", "Ga", "Ga", "Ga", "Ga", "O", "O", "O", "O", "Ga", "Ga", "Ga", "Ga", "O", "O", "O", "O", "O", "O", "O", "O", "Ga", "Ga", "Ga", "Ga", "O", "Ga", "O", "Ga", "Ga", "O", "O", "O", "O", "O", "O", "Zr", "O", "Zr", "Zr", "Zr", "Zr", "O", "O", "Ga", "O", "Zr", "Zr", "Zr", "Zr", "Zr", "Zr", "Ni", "Ni", "Ni", "Ni", "Ni", "Ni", "Ni", "Ni", "Ni", "Ni", "Ni", "Ni", "Zr", "Zr", "Zr", "Zr", "Zr", "Zr", "Zr", "Zr", "Zr", "Zr", "Zr", "Zr", "Ni", "Ni", "Ni", "Ni", "Ni", "Ni"], "cartesian_positions_angstrom": [[-7.218, 2.741, -15.666], [-11.741, 4.74, -15.754], [-7.841, 5.23, -15.676], [-3.235, 3.316, -15.645], [-10.84, 1.114, -15.718], [-2.62, 0.733, -15.603], [-0.813, 2.554, -15.368], [-8.389, 0.371, -15.242], [-5.45, 4.622, -15.126], [-2.072, 5.552, -15.046], [-9.717, 3.256, -14.982], [-5.045, 1.421, -14.865], [-12.844, 2.97, -13.32], [-9.968, 5.672, -13.24], [-6.699, 1.324, -13.108], [-10.32, 2.872, -12.901], [-1.871, 5.4, -12.885], [-2.724, 3.262, -12.867], [-11.784, 4.705, -12.849], [-4.19, 1.77, -12.741], [-7.913, 5.432, -12.694], [-5.805, 3.058, -12.399], [-3.145, -0.012, -12.342], [-8.741, 1.54, -12.288], [-12.056, 1.325, -12.282], [-7.799, 3.48, -11.798], [-4.231, 4.167, -11.554], [-10.299, 0.319, -11.598], [-6.526, 5.851, -11.188], [-7.636, 0.242, -10.787], [-10.927, 3.379, -10.257], [-1.518, 3.197, -10.237], [-5.928, 2.383, -10.148], [-9.205, 2.266, -10.066], [-7.6, 3.24, -9.902], [-4.066, 3.168, -9.789], [-6.042, 0.42, -9.658], [-2.972, 0.424, -9.488], [-12.254, 0.455, -9.492], [-9.033, 0.434, -9.412], [-10.627, 4.702, -8.87], [-7.628, 4.696, -8.841], [-1.487, 4.697, -8.873], [-4.55, 4.67, -8.741], [-4.601, 0.598, -8.229], [-10.614, 0.626, -8.233], [-7.554, 0.651, -8.158], [-1.516, 0.604, -8.069], [-12.166, 4.823, -7.477], [-6.058, 4.849, -7.408], [-9.11, 4.844, -7.409], [-3.044, 4.846, -7.375], [-12.142, 2.888, -7.304], [-6.084, 2.915, -7.232], [-9.097, 2.909, -7.244], [-3.056, 2.905, -7.198], [-4.578, 1.909, -6.831], [-10.623, 1.943, -6.842], [-1.515, 1.979, -6.79], [-7.588, 1.95, -6.783], [-1.499, 5.164, -6.289], [-10.648, 5.177, -6.303], [-7.59, 5.198, -6.284], [-4.567, 5.236, -6.253], [-10.632, 1.5, -5.082], [-7.598, 1.471, -5.047], [-4.567, 1.486, -5.068], [-1.512, 1.497, -5.05], [-1.519, 4.751, -4.484], [-10.634, 4.751, -4.484], [-7.596, 4.751, -4.484], [-4.557, 4.751, -4.484], [-12.153, 3.757, -4.196], [-9.115, 3.757, -4.196], [-6.076, 3.757, -4.196], [-3.038, 3.757, -4.196], [-12.153, 1.848, -3.866], [-9.115, 1.848, -3.866], [-6.076, 1.848, -3.866], [-3.038, 1.848, -3.866], [-1.519, 6.085, -3.178], [-10.634, 6.085, -3.178], [-7.596, 6.085, -3.178], [-4.557, 6.085, -3.178], [-10.634, 2.013, -2.462], [-7.596, 2.013, -2.462], [-4.557, 2.013, -2.462], [-1.519, 2.013, -2.462], [-10.634, 0.123, -1.775], [-7.596, 0.123, -1.775], [-4.557, 0.123, -1.775], [-1.519, 0.123, -1.775], [-12.153, 4.341, -1.445], [-9.115, 4.341, -1.445], [-6.076, 4.341, -1.445], [-3.038, 4.341, -1.445], [-10.634, 3.348, -1.156], [-7.596, 3.348, -1.156], [-4.557, 3.348, -1.156], [-1.519, 3.348, -1.156], [-12.153, 0.476, -0.616], [-9.115, 0.476, -0.616], [-6.076, 0.476, -0.616], [-3.038, 0.476, -0.616], [-10.634, 2.88, 0.616], [-7.596, 2.88, 0.616], [-4.557, 2.88, 0.616], [-1.519, 2.88, 0.616], [-12.153, 0.008, 1.156], [-9.115, 0.008, 1.156], [-6.076, 0.008, 1.156], [-3.038, 0.008, 1.156], [-12.153, 5.143, 1.445], [-9.115, 5.143, 1.445], [-6.076, 5.143, 1.445], [-3.038, 5.143, 1.445], [-12.153, 3.233, 1.775], [-9.115, 3.233, 1.775], [-6.076, 3.233, 1.775], [-3.038, 3.233, 1.775], [-12.153, 1.343, 2.462], [-9.115, 1.343, 2.462], [-6.076, 1.343, 2.462], [-3.038, 1.343, 2.462], [-10.634, 3.399, 3.178], [-7.596, 3.399, 3.178], [-4.557, 3.399, 3.178], [-1.519, 3.399, 3.178], [-10.634, 1.509, 3.866], [-7.596, 1.509, 3.866], [-4.557, 1.509, 3.866], [-1.519, 1.509, 3.866], [-12.153, 5.727, 4.196], [-9.115, 5.727, 4.196], [-6.076, 5.727, 4.196], [-3.038, 5.727, 4.196], [-10.634, 4.734, 4.484], [-7.596, 4.734, 4.484], [-4.557, 4.734, 4.484], [-1.519, 4.734, 4.484], [-12.148, 1.868, 5.07], [-9.126, 1.824, 5.08], [-6.082, 1.876, 5.061], [-3.023, 1.892, 5.054], [-10.647, 4.326, 6.296], [-7.577, 4.259, 6.253], [-4.585, 4.294, 6.281], [-1.514, 4.305, 6.304], [-9.118, 1.273, 6.805], [-3.002, 1.453, 6.808], [-6.088, 1.412, 6.812], [-12.141, 1.458, 6.833], [-4.536, 0.503, 7.177], [-1.5, 0.453, 7.226], [-7.563, 0.403, 7.233], [-10.675, 0.418, 7.334], [-3.055, 4.653, 7.376], [-9.087, 4.596, 7.364], [-6.126, 4.731, 7.404], [-12.157, 4.617, 7.489], [-9.038, 2.623, 8.109], [-3.059, 2.803, 8.146], [-6.128, 2.744, 8.177], [-12.11, 2.78, 8.182], [-4.686, 4.838, 8.784], [-7.646, 4.797, 8.794], [-10.5, 4.768, 8.899], [-1.558, 4.783, 8.964], [-4.584, 2.925, 9.339], [-10.513, 2.901, 9.323], [-7.559, 3.025, 9.464], [-1.837, 3.046, 9.908], [-4.782, 1.159, 9.921], [-0.112, 0.217, 9.926], [-1.758, 1.105, 9.951], [-3.294, 0.084, 9.997], [-9.113, 5.534, 10.104], [-10.92, 1.422, 10.325], [-9.036, 3.397, 10.612], [-3.515, 3.457, 10.803], [-6.504, 2.791, 11.174], [-12.764, 3.136, 11.38], [-5.446, 5.651, 11.652], [-5.661, 0.844, 11.822], [-1.552, 5.925, 11.752], [-11.575, 1.681, 12.427], [-8.336, 2.993, 12.563], [-4.776, 3.971, 12.573], [-12.951, 4.476, 12.927], [-10.479, 3.365, 12.888], [-4.596, 1.961, 13.193], [-8.013, 0.285, 13.383], [-2.825, 4.235, 13.382], [-6.014, 1.808, 14.94], [-7.27, 4.751, 14.976], [-10.499, 3.78, 14.961], [-2.836, 2.526, 14.799], [-2.942, 5.716, 15.048], [-10.272, 0.54, 15.151], [-12.452, 1.975, 15.231], [-8.438, 2.469, 15.57], [-4.837, 3.986, 15.656], [-3.869, 0.313, 15.68], [-12.952, 4.442, 15.688], [-9.331, 6.012, 15.778], [-11.197, 5.352, 17.368], [-10.411, 2.047, 17.25], [-2.009, 1.317, 17.129], [-5.819, 0.008, 17.303], [-2.769, 4.004, 17.181], [-6.639, 3.351, 17.265], [-8.039, 1.223, 17.956], [-8.973, 4.172, 17.89], [-12.575, 3.18, 17.888], [-4.384, 2.118, 17.814], [-12.048, 0.043, 17.928], [-4.901, 5.295, 17.935], [-11.073, 5.266, 20.159], [-10.552, 2.112, 20.192], [-1.898, 1.159, 20.167], [-5.882, 0.068, 20.102], [-2.856, 4.142, 20.163], [-6.453, 3.223, 20.086], [-8.169, 1.336, 20.723], [-8.863, 4.015, 20.702], [-12.721, 3.356, 20.882], [-4.277, 1.967, 20.756], [-11.88, -0.065, 20.874], [-5.089, 5.341, 20.786]]}, "structure_relaxed_in_r2scan": {"lattice_angstrom": [[-1.519, 6.128, 0.0], [-12.153, 0.0, 0.0], [5.252, -3.161, 38.154]], "species": ["Ni", "Ni", "Ni", "Ni", "Ni", "Ni", "Zr", "Zr", "Zr", "Zr", "Zr", "Zr", "O", "O", "O", "O", "O", "Zr", "Zr", "O", "Zr", "Zr", "Zr", "Zr", "Zr", "O", "O", "O", "O", "O", "Ga", "Ga", "O", "O", "Ga", "Ga", "Ga", "Ga", "Ga", "Ga", "O", "O", "O", "O", "O", "O", "O", "O", "Ga", "Ga", "Ga", "Ga", "O", "O", "O", "O", "Ga", "Ga", "Ga", "Ga", "O", "O", "O", "O", "O", "O", "O", "O", "Ga", "Ga", "Ga", "Ga", "O", "O", "O", "O", "Ga", "Ga", "Ga", "Ga", "O", "O", "O", "O", "O", "O", "O", "O", "Ga", "Ga", "Ga", "Ga", "O", "O", "O", "O", "Ga", "Ga", "Ga", "Ga", "O", "O", "O", "O", "O", "O", "O", "O", "Ga", "Ga", "Ga", "Ga", "O", "O", "O", "O", "Ga", "Ga", "Ga", "Ga", "O", "O", "O", "O", "O", "O", "O", "O", "Ga", "Ga", "Ga", "Ga", "O", "O", "O", "O", "Ga", "Ga", "Ga", "Ga", "O", "O", "O", "O", "O", "O", "O", "O", "Ga", "Ga", "Ga", "Ga", "O", "O", "O", "O", "Ga", "Ga", "Ga", "Ga", "O", "O", "O", "O", "O", "O", "O", "O", "Ga", "Ga", "Ga", "Ga", "O", "Ga", "O", "Ga", "Ga", "O", "O", "O", "O", "O", "O", "Zr", "O", "Zr", "Zr", "Zr", "Zr", "O", "O", "Ga", "O", "Zr", "Zr", "Zr", "Zr", "Zr", "Zr", "Ni", "Ni", "Ni", "Ni", "Ni", "Ni", "Ni", "Ni", "Ni", "Ni", "Ni", "Ni", "Zr", "Zr", "Zr", "Zr", "Zr", "Zr", "Zr", "Zr", "Zr", "Zr", "Zr", "Zr", "Ni", "Ni", "Ni", "Ni", "Ni", "Ni"], "cartesian_positions_angstrom": [[-7.13, 2.91, -15.732], [-11.71, 4.886, -15.864], [-7.828, 5.507, -15.806], [-3.195, 3.503, -15.688], [-10.829, 1.378, -15.91], [-2.571, 0.896, -15.674], [-0.753, 2.719, -15.325], [-8.48, 0.576, -15.402], [-5.473, 4.815, -15.16], [-1.984, 5.715, -15.102], [-9.577, 3.55, -15.214], [-5.035, 1.564, -14.88], [-12.708, 3.052, -13.27], [-10.077, 6.159, -13.387], [-6.658, 1.462, -12.991], [-9.768, 3.673, -13.12], [-1.647, 5.484, -13.004], [-2.654, 3.437, -12.867], [-11.673, 4.902, -12.895], [-4.142, 1.99, -12.811], [-8.121, 5.505, -12.746], [-5.798, 3.239, -12.485], [-3.27, 0.156, -12.306], [-8.798, 1.872, -12.41], [-12.243, 1.453, -11.98], [-7.688, 3.633, -11.709], [-4.262, 4.314, -11.582], [-10.312, 0.584, -11.727], [-6.626, 6.0, -11.259], [-7.692, 0.256, -10.782], [-11.0, 3.347, -10.26], [-1.566, 3.245, -10.201], [-5.905, 2.424, -10.072], [-9.177, 2.337, -10.02], [-7.568, 3.274, -9.877], [-4.069, 3.271, -9.858], [-6.053, 0.477, -9.721], [-2.924, 0.551, -9.515], [-12.266, 0.37, -9.483], [-9.036, 0.474, -9.445], [-10.676, 4.699, -8.89], [-7.621, 4.739, -8.816], [-1.511, 4.624, -8.733], [-4.542, 4.709, -8.712], [-4.622, 0.637, -8.192], [-10.59, 0.618, -8.183], [-7.597, 0.659, -8.123], [-1.501, 0.623, -8.031], [-12.155, 4.834, -7.458], [-6.058, 4.906, -7.434], [-9.111, 4.878, -7.431], [-3.043, 4.856, -7.368], [-12.131, 2.915, -7.152], [-6.096, 2.958, -7.149], [-9.103, 2.946, -7.167], [-3.059, 2.926, -7.087], [-4.592, 1.934, -6.833], [-10.614, 1.938, -6.839], [-1.514, 1.986, -6.774], [-7.594, 1.965, -6.783], [-1.497, 5.214, -6.243], [-10.634, 5.191, -6.276], [-7.596, 5.216, -6.26], [-4.571, 5.26, -6.225], [-10.624, 1.51, -5.048], [-7.598, 1.494, -5.024], [-4.57, 1.505, -5.043], [-1.514, 1.507, -5.013], [-1.519, 4.751, -4.484], [-10.634, 4.751, -4.484], [-7.596, 4.751, -4.484], [-4.557, 4.751, -4.484], [-12.153, 3.757, -4.196], [-9.115, 3.757, -4.196], [-6.076, 3.757, -4.196], [-3.038, 3.757, -4.196], [-12.153, 1.848, -3.866], [-9.115, 1.848, -3.866], [-6.076, 1.848, -3.866], [-3.038, 1.848, -3.866], [-1.519, 6.085, -3.178], [-10.634, 6.085, -3.178], [-7.596, 6.085, -3.178], [-4.557, 6.085, -3.178], [-10.634, 2.013, -2.462], [-7.596, 2.013, -2.462], [-4.557, 2.013, -2.462], [-1.519, 2.013, -2.462], [-10.634, 0.123, -1.775], [-7.596, 0.123, -1.775], [-4.557, 0.123, -1.775], [-1.519, 0.123, -1.775], [-12.153, 4.341, -1.445], [-9.115, 4.341, -1.445], [-6.076, 4.341, -1.445], [-3.038, 4.341, -1.445], [-10.634, 3.348, -1.156], [-7.596, 3.348, -1.156], [-4.557, 3.348, -1.156], [-1.519, 3.348, -1.156], [-12.153, 0.476, -0.616], [-9.115, 0.476, -0.616], [-6.076, 0.476, -0.616], [-3.038, 0.476, -0.616], [-10.634, 2.88, 0.616], [-7.596, 2.88, 0.616], [-4.557, 2.88, 0.616], [-1.519, 2.88, 0.616], [-12.153, 0.008, 1.156], [-9.115, 0.008, 1.156], [-6.076, 0.008, 1.156], [-3.038, 0.008, 1.156], [-12.153, 5.143, 1.445], [-9.115, 5.143, 1.445], [-6.076, 5.143, 1.445], [-3.038, 5.143, 1.445], [-12.153, 3.233, 1.775], [-9.115, 3.233, 1.775], [-6.076, 3.233, 1.775], [-3.038, 3.233, 1.775], [-12.153, 1.343, 2.462], [-9.115, 1.343, 2.462], [-6.076, 1.343, 2.462], [-3.038, 1.343, 2.462], [-10.634, 3.399, 3.178], [-7.596, 3.399, 3.178], [-4.557, 3.399, 3.178], [-1.519, 3.399, 3.178], [-10.634, 1.509, 3.866], [-7.596, 1.509, 3.866], [-4.557, 1.509, 3.866], [-1.519, 1.509, 3.866], [-12.153, 5.727, 4.196], [-9.115, 5.727, 4.196], [-6.076, 5.727, 4.196], [-3.038, 5.727, 4.196], [-10.634, 4.734, 4.484], [-7.596, 4.734, 4.484], [-4.557, 4.734, 4.484], [-1.519, 4.734, 4.484], [-12.146, 1.854, 5.035], [-9.127, 1.813, 5.056], [-6.083, 1.851, 5.041], [-3.026, 1.871, 5.021], [-10.62, 4.313, 6.278], [-7.595, 4.243, 6.237], [-4.599, 4.273, 6.248], [-1.507, 4.277, 6.267], [-9.118, 1.293, 6.816], [-3.01, 1.422, 6.791], [-6.086, 1.41, 6.826], [-12.14, 1.433, 6.812], [-4.544, 0.462, 7.088], [-1.5, 0.418, 7.136], [-7.57, 0.395, 7.172], [-10.668, 0.388, 7.259], [-3.061, 4.614, 7.352], [-9.082, 4.605, 7.42], [-6.138, 4.699, 7.42], [-12.14, 4.581, 7.476], [-9.048, 2.612, 8.132], [-3.08, 2.777, 8.073], [-6.12, 2.734, 8.173], [-12.081, 2.748, 8.125], [-4.638, 4.831, 8.724], [-7.626, 4.794, 8.78], [-10.542, 4.736, 8.904], [-1.558, 4.754, 8.865], [-4.561, 2.883, 9.335], [-10.529, 2.863, 9.362], [-7.565, 3.057, 9.498], [-1.844, 3.068, 9.902], [-4.736, 1.106, 9.863], [-0.106, 0.169, 9.843], [-1.722, 1.14, 9.872], [-3.222, 0.064, 9.962], [-9.305, 5.488, 10.312], [-10.967, 1.37, 10.307], [-9.074, 3.383, 10.657], [-3.49, 3.424, 10.75], [-6.499, 2.726, 11.137], [-12.731, 3.267, 11.315], [-5.384, 5.585, 11.57], [-5.54, 0.738, 11.794], [-1.794, 5.855, 11.633], [-11.988, 1.59, 12.354], [-8.284, 2.652, 12.574], [-5.112, 3.891, 12.646], [-13.387, 4.406, 12.945], [-10.219, 2.134, 13.095], [-4.588, 1.89, 13.127], [-7.814, -0.379, 13.233], [-3.204, 4.312, 13.418], [-6.181, 1.608, 14.88], [-7.353, 4.529, 14.929], [-10.634, 3.648, 14.765], [-3.054, 2.454, 14.803], [-3.198, 5.669, 15.113], [-10.253, 0.496, 14.799], [-12.682, 1.914, 15.072], [-8.538, 2.369, 15.64], [-4.99, 3.836, 15.727], [-4.077, 0.225, 15.673], [-13.113, 4.447, 15.608], [-9.458, 5.865, 15.694], [-11.35, 5.298, 17.214], [-10.575, 1.905, 17.014], [-2.196, 1.24, 17.126], [-6.003, -0.157, 17.285], [-2.908, 3.946, 17.248], [-6.805, 3.248, 17.297], [-8.237, 1.101, 17.874], [-9.189, 4.05, 17.791], [-12.674, 3.104, 17.724], [-4.571, 2.016, 17.764], [-12.13, -0.001, 17.8], [-5.084, 5.201, 17.918], [-11.239, 5.171, 20.156], [-10.712, 2.027, 20.136], [-2.023, 1.097, 20.076], [-6.095, -0.054, 20.042], [-2.964, 4.075, 20.101], [-6.673, 3.094, 20.016], [-8.343, 1.203, 20.683], [-9.05, 3.904, 20.652], [-12.866, 3.266, 20.829], [-4.45, 1.859, 20.599], [-12.032, -0.124, 20.828], [-5.215, 5.26, 20.652]]}}, {"contact_face": "(010)", "contact_strains_percent": [0.1, -6.1], "area_angstrom2": 74.5, "formula": "Ga65Ni24O107Zr36", "electron_barrier_eV": -0.08, "hole_barrier_eV": 4.27, "interface_energy_J_per_m2": -2.96, "rough_electron_barriers_at_the_semiconductors_upper_and_lower_faces_from_the_field_in_its_middle_eV": [-0.02, -0.15], "k_mesh": [4, 4, 1], "largest_force_eV_per_angstrom": 0.093, "relaxation_settled": true, "thickest_mixed_layer_angstrom": 2.0, "contact_atoms": 60, "contact_atoms_over_3.6_angstrom_from_the_semiconductors": 29, "structure_from_the_learned_potential": {"lattice_angstrom": [[4.557, 6.128, 0.0], [-7.596, 6.128, 0.0], [-1.339, 1.075, 38.208]], "species": ["Ni", "Ni", "Ni", "Ni", "Ni", "Ni", "Zr", "Zr", "Zr", "Zr", "Zr", "Zr", "Ga", "O", "Zr", "O", "O", "O", "Zr", "Zr", "Zr", "Zr", "Zr", "O", "O", "O", "O", "O", "O", "O", "Ga", "O", "Ga", "Ga", "O", "Ga", "Ga", "Ga", "Ga", "Ga", "O", "O", "O", "O", "O", "O", "O", "O", "Ga", "Ga", "Ga", "Ga", "O", "O", "O", "O", "Ga", "Ga", "Ga", "Ga", "O", "O", "O", "O", "O", "O", "O", "O", "Ga", "Ga", "Ga", "Ga", "O", "O", "O", "O", "Ga", "Ga", "Ga", "Ga", "O", "O", "O", "O", "O", "O", "O", "O", "Ga", "Ga", "Ga", "Ga", "O", "O", "O", "O", "Ga", "Ga", "Ga", "Ga", "O", "O", "O", "O", "O", "O", "O", "O", "Ga", "Ga", "Ga", "Ga", "O", "O", "O", "O", "Ga", "Ga", "Ga", "Ga", "O", "O", "O", "O", "O", "O", "O", "O", "Ga", "Ga", "Ga", "Ga", "O", "O", "O", "O", "Ga", "Ga", "Ga", "Ga", "O", "O", "O", "O", "O", "O", "O", "O", "Ga", "Ga", "Ga", "Ga", "O", "O", "O", "O", "Ga", "Ga", "Ga", "Ga", "O", "O", "O", "O", "O", "O", "O", "O", "Ga", "Ga", "Ga", "Ga", "O", "Ga", "Ga", "O", "O", "Ga", "O", "Ga", "O", "O", "O", "O", "O", "O", "O", "Zr", "Zr", "Zr", "Zr", "Zr", "O", "Zr", "O", "O", "Zr", "Zr", "Zr", "Zr", "Zr", "Zr", "Ni", "Ni", "Ni", "Ni", "Ni", "Ni", "Ni", "Ni", "Ni", "Ni", "Ni", "Ni", "Zr", "Zr", "Zr", "Zr", "Zr", "Zr", "Zr", "Zr", "Zr", "Zr", "Zr", "Zr", "Ni", "Ni", "Ni", "Ni", "Ni", "Ni"], "cartesian_positions_angstrom": [[-3.09, 8.491, -16.267], [-0.71, 6.553, -15.787], [2.164, 4.286, -15.784], [-0.462, 1.632, -15.678], [-2.704, 3.38, -15.642], [-5.335, 5.395, -15.967], [-3.136, 5.974, -14.983], [-0.679, 8.966, -15.251], [-3.101, 11.236, -15.186], [-0.256, 4.253, -14.875], [-5.658, 7.959, -15.025], [1.851, 6.869, -14.834], [-3.167, 8.647, -14.022], [0.849, 5.434, -13.279], [-2.92, 3.508, -12.896], [-0.373, 8.705, -13.058], [-2.226, 1.592, -12.914], [1.614, 2.286, -12.858], [2.596, 4.362, -12.649], [-0.808, 6.557, -12.584], [-0.243, 1.204, -12.53], [-1.545, 10.593, -12.557], [-4.272, 7.152, -12.016], [-4.093, 5.293, -12.904], [-1.255, 4.268, -12.032], [-3.166, 9.649, -11.608], [-6.266, 6.191, -11.299], [-2.419, 6.681, -11.214], [3.128, 6.065, -10.976], [0.166, 6.727, -10.723], [1.491, 3.414, -10.379], [-0.094, 2.229, -10.306], [-1.7, 3.435, -10.233], [0.14, 9.614, -10.281], [-4.544, 8.115, -10.07], [-2.585, 9.149, -9.883], [1.655, 6.359, -9.694], [-0.012, 0.325, -9.64], [-1.365, 6.845, -9.48], [-4.558, 6.681, -8.962], [-1.462, 4.83, -8.956], [-2.96, 10.758, -8.87], [-4.499, 4.811, -8.827], [1.523, 4.621, -8.834], [3.037, 6.726, -8.293], [-6.213, 6.765, -8.119], [0.071, 6.763, -8.111], [-2.962, 6.761, -8.004], [3.026, 4.795, -7.473], [0.003, 4.872, -7.477], [-2.978, 4.829, -7.417], [-1.544, 10.951, -7.38], [-3.018, 2.917, -7.292], [-4.552, 8.982, -7.264], [-0.046, 2.931, -7.28], [-1.49, 9.053, -7.17], [-1.525, 1.909, -6.877], [0.042, 8.076, -6.803], [1.457, 2.033, -6.784], [-3.008, 8.13, -6.718], [-3.079, 11.285, -6.292], [-4.556, 5.189, -6.288], [1.537, 5.136, -6.297], [-1.493, 5.176, -6.284], [0.006, 7.622, -5.051], [-1.522, 1.493, -5.098], [-3.039, 7.599, -5.014], [-6.081, 7.621, -5.062], [-3.038, 10.878, -4.484], [-4.557, 4.751, -4.484], [1.519, 4.751, -4.484], [-1.519, 4.751, -4.484], [0.0, 3.757, -4.196], [-4.557, 9.885, -4.196], [-3.038, 3.757, -4.196], [-1.519, 9.885, -4.196], [0.0, 1.848, -3.866], [-4.557, 7.976, -3.866], [1.519, 7.976, -3.866], [-1.519, 7.976, -3.866], [-3.038, 12.213, -3.178], [-4.557, 6.085, -3.178], [1.519, 6.085, -3.178], [-1.519, 6.085, -3.178], [0.0, 8.141, -2.462], [-1.519, 2.013, -2.462], [-3.038, 8.141, -2.462], [-6.076, 8.141, -2.462], [0.0, 6.251, -1.775], [3.038, 6.251, -1.775], [-3.038, 6.251, -1.775], [-6.076, 6.251, -1.775], [0.0, 4.341, -1.445], [3.038, 4.341, -1.445], [-3.038, 4.341, -1.445], [-1.519, 10.469, -1.445], [0.0, 9.476, -1.156], [-1.519, 3.348, -1.156], [-3.038, 9.476, -1.156], [1.519, 3.348, -1.156], [0.0, 0.476, -0.616], [-4.557, 6.604, -0.616], [1.519, 6.604, -0.616], [-1.519, 6.604, -0.616], [0.0, 9.008, 0.616], [-1.519, 2.88, 0.616], [-3.038, 9.008, 0.616], [1.519, 2.88, 0.616], [0.0, 0.008, 1.156], [-4.557, 6.136, 1.156], [1.519, 6.136, 1.156], [-1.519, 6.136, 1.156], [0.0, 5.143, 1.445], [3.038, 5.143, 1.445], [-3.038, 5.143, 1.445], [-6.076, 5.143, 1.445], [0.0, 3.233, 1.775], [-4.557, 9.361, 1.775], [-3.038, 3.233, 1.775], [-1.519, 9.361, 1.775], [0.0, 1.343, 2.462], [-4.557, 7.471, 2.462], [1.519, 7.471, 2.462], [-1.519, 7.471, 2.462], [0.0, 9.527, 3.178], [-1.519, 3.399, 3.178], [-3.038, 9.527, 3.178], [1.519, 3.399, 3.178], [0.0, 7.636, 3.866], [-1.519, 1.509, 3.866], [-3.038, 7.636, 3.866], [-6.076, 7.636, 3.866], [0.0, 5.727, 4.196], [3.038, 5.727, 4.196], [-3.038, 5.727, 4.196], [-6.076, 5.727, 4.196], [-4.557, 4.734, 4.484], [-1.519, 4.734, 4.484], [-3.038, 10.861, 4.484], [1.519, 4.734, 4.484], [0.002, 1.882, 5.04], [-4.555, 8.014, 5.041], [1.517, 7.989, 5.08], [-1.522, 7.98, 5.096], [-4.528, 4.287, 6.298], [-1.526, 4.292, 6.282], [-3.038, 10.386, 6.274], [1.493, 4.306, 6.285], [-4.557, 7.498, 6.759], [0.002, 1.428, 6.784], [1.519, 7.547, 6.842], [-1.506, 7.52, 6.856], [-6.08, 6.535, 7.136], [3.052, 6.571, 7.199], [0.01, 6.568, 7.282], [-3.048, 6.573, 7.278], [3.016, 4.668, 7.355], [-1.505, 10.761, 7.372], [-3.001, 4.62, 7.451], [-0.029, 4.628, 7.445], [-4.575, 8.866, 8.081], [0.009, 2.73, 8.117], [-1.484, 8.901, 8.22], [-3.043, 2.724, 8.232], [-3.032, 10.912, 8.813], [-1.505, 4.778, 8.854], [1.564, 4.796, 8.866], [-4.527, 4.798, 8.892], [-3.116, 9.078, 9.345], [1.509, 2.891, 9.417], [0.041, 9.077, 9.57], [-1.543, 2.958, 9.677], [-6.025, 7.13, 9.812], [-4.407, 6.282, 9.943], [0.015, 0.082, 9.986], [3.01, 7.155, 10.038], [-2.887, 7.351, 10.036], [1.504, 6.078, 10.179], [0.031, 7.213, 10.252], [-1.475, 5.932, 10.437], [0.095, 3.172, 10.681], [-4.586, 9.187, 10.804], [-3.048, 3.242, 10.963], [-1.216, 9.41, 11.224], [-2.952, 11.535, 11.633], [-4.251, 6.106, 11.829], [1.494, 5.445, 11.943], [-3.508, 8.174, 12.282], [0.299, 8.282, 12.434], [0.961, 3.258, 12.534], [-5.77, 4.852, 12.582], [-2.476, 5.142, 12.844], [-1.651, 7.261, 12.873], [3.192, 5.842, 13.042], [-0.142, 1.502, 13.273], [-0.649, 4.231, 13.313], [-1.468, 2.603, 14.711], [0.455, 5.349, 14.945], [-1.726, 7.769, 14.974], [-6.538, 6.88, 14.974], [-4.557, 9.459, 15.016], [-4.266, 4.117, 15.106], [-4.011, 6.755, 15.197], [-2.304, 10.472, 15.104], [0.817, 7.773, 15.45], [2.974, 6.047, 15.638], [-1.964, 5.16, 15.698], [0.723, 3.057, 15.886], [-3.111, 8.583, 17.112], [-5.426, 5.528, 17.06], [1.956, 4.486, 17.364], [-0.467, 1.507, 17.288], [-0.67, 6.626, 17.258], [-2.793, 3.337, 17.226], [-3.22, 11.181, 17.74], [-5.577, 8.019, 17.916], [1.733, 6.998, 17.898], [-0.504, 4.089, 17.954], [-0.678, 9.115, 17.944], [-3.076, 6.01, 17.843], [-3.099, 8.564, 20.012], [-5.412, 5.467, 20.137], [1.906, 4.545, 20.09], [-0.415, 1.464, 20.13], [-0.648, 6.518, 20.288], [-2.87, 3.552, 20.229], [-3.255, 11.151, 20.556], [-5.586, 8.001, 20.641], [1.732, 7.147, 20.839], [-0.484, 4.002, 20.798], [-0.66, 9.03, 20.825], [-3.076, 6.058, 20.848]]}, "structure_relaxed_in_r2scan": {"lattice_angstrom": [[4.557, 6.128, 0.0], [-7.596, 6.128, 0.0], [-1.531, 0.992, 38.239]], "species": ["Ni", "Ni", "Ni", "Ni", "Ni", "Ni", "Zr", "Zr", "Zr", "Zr", "Zr", "Zr", "Ga", "O", "Zr", "O", "O", "O", "Zr", "Zr", "Zr", "Zr", "Zr", "O", "O", "O", "O", "O", "O", "O", "Ga", "O", "Ga", "Ga", "O", "Ga", "Ga", "Ga", "Ga", "Ga", "O", "O", "O", "O", "O", "O", "O", "O", "Ga", "Ga", "Ga", "Ga", "O", "O", "O", "O", "Ga", "Ga", "Ga", "Ga", "O", "O", "O", "O", "O", "O", "O", "O", "Ga", "Ga", "Ga", "Ga", "O", "O", "O", "O", "Ga", "Ga", "Ga", "Ga", "O", "O", "O", "O", "O", "O", "O", "O", "Ga", "Ga", "Ga", "Ga", "O", "O", "O", "O", "Ga", "Ga", "Ga", "Ga", "O", "O", "O", "O", "O", "O", "O", "O", "Ga", "Ga", "Ga", "Ga", "O", "O", "O", "O", "Ga", "Ga", "Ga", "Ga", "O", "O", "O", "O", "O", "O", "O", "O", "Ga", "Ga", "Ga", "Ga", "O", "O", "O", "O", "Ga", "Ga", "Ga", "Ga", "O", "O", "O", "O", "O", "O", "O", "O", "Ga", "Ga", "Ga", "Ga", "O", "O", "O", "O", "Ga", "Ga", "Ga", "Ga", "O", "O", "O", "O", "O", "O", "O", "O", "Ga", "Ga", "Ga", "Ga", "O", "Ga", "Ga", "O", "O", "Ga", "O", "Ga", "O", "O", "O", "O", "O", "O", "O", "Zr", "Zr", "Zr", "Zr", "Zr", "O", "Zr", "O", "O", "Zr", "Zr", "Zr", "Zr", "Zr", "Zr", "Ni", "Ni", "Ni", "Ni", "Ni", "Ni", "Ni", "Ni", "Ni", "Ni", "Ni", "Ni", "Zr", "Zr", "Zr", "Zr", "Zr", "Zr", "Zr", "Zr", "Zr", "Zr", "Zr", "Zr", "Ni", "Ni", "Ni", "Ni", "Ni", "Ni"], "cartesian_positions_angstrom": [[-3.005, 8.647, -16.284], [-0.36, 6.592, -15.978], [2.31, 4.337, -15.846], [-0.314, 1.651, -15.723], [-2.604, 3.464, -15.781], [-5.073, 5.376, -15.713], [-2.716, 6.109, -15.302], [-0.556, 8.946, -15.227], [-2.978, 11.252, -15.112], [-0.065, 4.307, -15.016], [-5.528, 7.962, -15.032], [2.017, 6.914, -14.801], [-3.038, 8.572, -14.011], [0.944, 5.463, -13.302], [-2.802, 3.67, -13.075], [-0.167, 8.728, -13.036], [-2.059, 1.776, -12.941], [1.669, 2.263, -12.895], [2.652, 4.346, -12.658], [-0.791, 6.529, -12.629], [-0.138, 1.113, -12.608], [-1.562, 10.432, -12.466], [-4.262, 7.022, -12.01], [-4.15, 4.969, -11.963], [-1.229, 4.38, -11.955], [-3.195, 9.631, -11.505], [-6.417, 6.14, -11.275], [-2.372, 6.81, -11.27], [3.086, 6.034, -11.004], [0.157, 6.714, -10.668], [1.445, 3.319, -10.42], [-0.181, 2.229, -10.291], [-1.689, 3.526, -10.3], [0.263, 9.715, -10.305], [-4.779, 7.97, -10.2], [-2.269, 9.179, -9.888], [1.656, 6.217, -9.784], [-0.029, 0.288, -9.727], [-1.373, 6.858, -9.474], [-4.548, 6.741, -8.932], [-1.49, 4.843, -8.905], [-2.902, 10.778, -8.843], [-4.47, 4.869, -8.805], [1.508, 4.581, -8.802], [3.021, 6.693, -8.302], [-6.187, 6.788, -8.036], [0.026, 6.77, -8.045], [-3.018, 6.769, -7.896], [3.028, 4.82, -7.49], [-0.004, 4.894, -7.477], [-2.981, 4.851, -7.417], [-1.544, 11.012, -7.38], [-3.015, 2.928, -7.244], [-4.558, 9.025, -7.211], [-0.06, 2.943, -7.209], [-1.478, 9.117, -7.076], [-1.533, 1.884, -6.911], [0.034, 8.099, -6.796], [1.458, 2.052, -6.77], [-3.001, 8.179, -6.719], [-3.089, 11.315, -6.266], [-4.558, 5.191, -6.252], [1.537, 5.157, -6.274], [-1.497, 5.176, -6.255], [0.006, 7.641, -5.022], [-1.523, 1.51, -5.085], [-3.038, 7.636, -4.994], [-6.08, 7.644, -5.03], [-3.038, 10.878, -4.484], [-4.557, 4.751, -4.484], [1.519, 4.751, -4.484], [-1.519, 4.751, -4.484], [0.0, 3.757, -4.196], [-4.557, 9.885, -4.196], [-3.038, 3.757, -4.196], [-1.519, 9.885, -4.196], [0.0, 1.848, -3.866], [-4.557, 7.976, -3.866], [1.519, 7.976, -3.866], [-1.519, 7.976, -3.866], [-3.038, 12.213, -3.178], [-4.557, 6.085, -3.178], [1.519, 6.085, -3.178], [-1.519, 6.085, -3.178], [0.0, 8.141, -2.462], [-1.519, 2.013, -2.462], [-3.038, 8.141, -2.462], [-6.076, 8.141, -2.462], [0.0, 6.251, -1.775], [3.038, 6.251, -1.775], [-3.038, 6.251, -1.775], [-6.076, 6.251, -1.775], [0.0, 4.341, -1.445], [3.038, 4.341, -1.445], [-3.038, 4.341, -1.445], [-1.519, 10.469, -1.445], [0.0, 9.476, -1.156], [-1.519, 3.348, -1.156], [-3.038, 9.476, -1.156], [1.519, 3.348, -1.156], [0.0, 0.476, -0.616], [-4.557, 6.604, -0.616], [1.519, 6.604, -0.616], [-1.519, 6.604, -0.616], [0.0, 9.008, 0.616], [-1.519, 2.88, 0.616], [-3.038, 9.008, 0.616], [1.519, 2.88, 0.616], [0.0, 0.008, 1.156], [-4.557, 6.136, 1.156], [1.519, 6.136, 1.156], [-1.519, 6.136, 1.156], [0.0, 5.143, 1.445], [3.038, 5.143, 1.445], [-3.038, 5.143, 1.445], [-6.076, 5.143, 1.445], [0.0, 3.233, 1.775], [-4.557, 9.361, 1.775], [-3.038, 3.233, 1.775], [-1.519, 9.361, 1.775], [0.0, 1.343, 2.462], [-4.557, 7.471, 2.462], [1.519, 7.471, 2.462], [-1.519, 7.471, 2.462], [0.0, 9.527, 3.178], [-1.519, 3.399, 3.178], [-3.038, 9.527, 3.178], [1.519, 3.399, 3.178], [0.0, 7.636, 3.866], [-1.519, 1.509, 3.866], [-3.038, 7.636, 3.866], [-6.076, 7.636, 3.866], [0.0, 5.727, 4.196], [3.038, 5.727, 4.196], [-3.038, 5.727, 4.196], [-6.076, 5.727, 4.196], [-4.557, 4.734, 4.484], [-1.519, 4.734, 4.484], [-3.038, 10.861, 4.484], [1.519, 4.734, 4.484], [0.002, 1.858, 5.009], [-4.556, 8.0, 5.018], [1.522, 7.961, 5.055], [-1.516, 7.967, 5.056], [-4.527, 4.242, 6.25], [-1.521, 4.254, 6.244], [-3.035, 10.373, 6.248], [1.512, 4.296, 6.257], [-4.551, 7.535, 6.784], [0.014, 1.394, 6.775], [1.528, 7.523, 6.847], [-1.512, 7.531, 6.853], [-6.061, 6.503, 7.044], [3.059, 6.533, 7.138], [0.004, 6.545, 7.205], [-3.041, 6.543, 7.135], [3.034, 4.608, 7.396], [-1.501, 10.728, 7.368], [-2.999, 4.605, 7.422], [-0.021, 4.594, 7.435], [-4.559, 8.864, 8.1], [0.037, 2.718, 8.048], [-1.483, 8.897, 8.158], [-3.057, 2.715, 8.2], [-3.058, 10.9, 8.802], [-1.512, 4.764, 8.799], [1.538, 4.792, 8.821], [-4.516, 4.808, 8.782], [-2.972, 9.14, 9.63], [1.517, 2.868, 9.404], [0.005, 9.093, 9.54], [-1.593, 2.973, 9.708], [-6.079, 7.094, 9.711], [-4.461, 6.273, 9.866], [-0.049, 0.092, 9.969], [2.944, 7.165, 9.974], [-2.925, 7.269, 9.902], [1.446, 6.084, 10.143], [-0.012, 7.226, 10.207], [-1.518, 5.98, 10.382], [0.058, 3.122, 10.615], [-4.65, 9.075, 10.832], [-3.104, 3.273, 10.959], [-1.41, 9.496, 10.874], [-3.093, 11.561, 11.604], [-4.383, 5.959, 11.711], [1.509, 5.303, 11.808], [-3.859, 7.942, 12.435], [0.134, 8.376, 12.451], [0.902, 3.306, 12.507], [-5.945, 4.884, 12.63], [-2.565, 5.058, 12.744], [-1.84, 7.325, 12.863], [3.043, 5.99, 12.995], [-0.365, 1.61, 13.182], [-0.693, 4.31, 13.263], [-1.579, 2.661, 14.684], [0.366, 5.36, 14.972], [-1.851, 7.784, 14.927], [-6.637, 6.956, 14.871], [-4.648, 9.559, 15.023], [-4.328, 4.182, 15.041], [-4.122, 6.79, 15.268], [-2.364, 10.507, 15.225], [0.704, 7.82, 15.37], [2.919, 6.055, 15.623], [-2.027, 5.166, 15.693], [0.62, 3.068, 15.874], [-3.225, 8.634, 17.121], [-5.47, 5.531, 17.09], [1.858, 4.503, 17.366], [-0.517, 1.509, 17.284], [-0.697, 6.632, 17.239], [-2.968, 3.412, 17.206], [-3.294, 11.224, 17.74], [-5.666, 8.015, 17.869], [1.709, 7.045, 17.821], [-0.621, 4.058, 17.95], [-0.8, 9.135, 17.878], [-3.114, 6.059, 17.82], [-3.195, 8.561, 20.006], [-5.443, 5.505, 20.192], [1.842, 4.52, 20.067], [-0.448, 1.424, 20.213], [-0.594, 6.558, 20.21], [-2.943, 3.445, 20.253], [-3.276, 11.153, 20.616], [-5.668, 7.991, 20.663], [1.76, 7.057, 20.861], [-0.57, 4.0, 20.786], [-0.782, 9.107, 20.678], [-3.005, 5.989, 20.688]]}}], "notes_on_the_results": {"notes": ["in cells 1 and 2 one or more of the contact's atoms have at least four O neighbours, as in their oxide, which the mixed layer's thickness can miss; the barrier is that of this reacted interface", "in cells 1 and 2 the two interfaces together hold much more O than the semiconductor's formula gives, as the search could add and remove atoms; a real contact with less O to draw on could have another barrier", "at electron barriers under 0.31 eV the Fermi level is inside r²SCAN's own conduction band, whose electrons may hold the barrier up", "in all of its cells the two crystals have mixed, so the interface isn't abrupt: the barrier there is that of the mixed layer found, and not of the contact's own crystal and face, and the interface energy includes the heat of that reaction, as far as this thin cell and short search let it go", "the search could add or remove atoms at the chemical potentials given, as if from a reservoir, and the interface energy includes what that gained; had the two crystals been their only source, with pure elements left over, the same cells would give −0.71 J/m², or less if those elements reacted in turn", "the valence edge is the highest level on the k-mesh, without spin–orbit coupling, so the gap and the hole barrier may be a little over this method's converged values"]}, "run_times": ["structure search with the learned potential PET-MAD, 5 runs (224 to 232 atoms): 1,068 to 1,470 s each on 16 vCPUs (AMD EPYC).", "r²SCAN relaxation, 2 runs (229 to 232 atoms): 1,094 to 1,382 s each on 16 vCPUs (Intel Xeon).", "r²SCAN single point (229 atoms): 890 s on 16 vCPUs (Intel Xeon).", "r²SCAN single point (232 atoms): 281 s on 60 vCPUs (Intel Xeon)."]}